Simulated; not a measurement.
{"formula": "Mg2In5", "space_group": "C2/c", "property": "orbital make-up of the electronic states", "method": {"name": "r²SCAN, with Löwdin's projections of the states", "program": "our DFT code", "known_error": "In our tests on 61 crystals, our DFT code and VASP agreed within 0.05 eV on a centre and 1 point on a share nine times in ten, but another choice of orbitals often changes a share by 10 to 60% of itself, and typically moves a centre by 0.1 eV, or by 0.3 for an early metal's d and 0.7 for a metal's p."}, "notes": ["Our DFT code projects the states on free atoms' orbitals, made orthogonal by Löwdin's method, and our own script averages over energy, so counts and shares are approximate.", "A shell's centre is the mean energy of the middle 80% of its filled states, over all its element's atoms, and its marks are the means around their 10% and 90% points. Its count includes its share of the bonds, so a formally empty shell has one too.", "Energies are from the Fermi level, and states are counted down to −17 eV. A shell may have gaps between its marks, so its centre is a mean and needn't be a level. Weight in a distant band can pull a mark far out, and the centre too.", "Densities of states are of both spins, and are converged to about 5%, except beside narrow peaks and in dips. Those at the Fermi level are averaged over about 0.1 eV, so beside a steep edge they take in its tail.", "The rest of the states lies in shells that aren't named, such as most elements' outer s, or in no orbital, as between the atoms. Most metals' empty p shells aren't projected on, so their neighbours' counts and shares take in part of that weight.", "These states are calculated without spin–orbit coupling, which would split In 5p."], "caution": "The crystal's structure or ground state is in some doubt; see the notes after the results.", "structure": {"cell": {"a": 15.055, "b": 5.548, "c": 8.227, "beta": 94.41}, "sites": [["Mg", "8f", 0.0738, 0.1677, 0.1075], ["In", "4e", 0, 0.6835, 0.25], ["In", "8f", 0.1311, 0.3317, 0.4631], ["In", "8f", 0.2178, 0.1472, 0.8259]], "relaxed_in": "r²SCAN", "starting_structure": "a calculated one from the Alexandria database"}, "values": {"filled_shells": {"In 5s": {"electrons_per_atom": 1.4, "centre_eV": -4.89, "lower_mark_eV": -8.5, "upper_mark_eV": -1.0}, "In 5p": {"electrons_per_atom": 2.1, "centre_eV": -3.38, "lower_mark_eV": -7.4, "upper_mark_eV": -0.6}}, "states_at_the_fermi_level_per_eV_per_atom": 0.45, "mean_states_per_eV_per_atom_in_ranges_from_the_fermi_level": {"−1.5 to 0 eV": 0.39, "−0.3 to 0 eV": 0.39, "0 to 0.3 eV": 0.44, "0 to 1.5 eV": 0.46}, "shares_at_the_fermi_level_percent": {"In 5p": 63, "In 5s": 22, "the rest": 15}, "states_at_the_fermi_level_per_eV_per_atom_of_its_element": {"In 5s": 0.14, "In 5p": 0.39}}, "ground_state": {"method": "r²SCAN", "program": "our DFT code", "energy_above_hull_meV_per_atom": 47, "magnetic_order": "none"}, "notes_on_the_results": {"notes": ["Within 1.5 eV of the Fermi level the density of states, per eV and atom and averaged over about 0.1 eV, is highest (0.47) at +1.25 eV. Within 1.5 eV of the Fermi level it is lowest (0.37) at −0.20 eV.", "The remaining notes are on the crystal's structure and ground state.", "The crystal lies 47 meV per atom above another structure of this formula, one built by analogy with a form of Ti₂In₅, in space group P4/mbm."]}, "run_times": {"this_property": ["Our DFT code, r²SCAN single point with density of states (14 atoms, 245 k-points, 1,352-point k-mesh for the density of states): 58 s on 16 vCPUs (AMD EPYC)."]}}